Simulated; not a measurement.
{"formula": "Ga2SbAs", "space_group": "P-4m2", "property": "point defect", "of": {"defect": "As on Ga's site"}, "method": {"name": "r²SCAN+rVV10 supercell at one k-point, searched from several starting structures in PBEsol, corrected for its size, and set against HSE06's band edges", "program": "VASP 6.6.1, with our DFT code for the band edges and the permittivity, and pydefect 0.10.1 for the correction", "known_error": "This sort of defect wasn't checked systematically, but donors' levels deeper than 0.1 eV were 0.4 eV from measured ones on average, and anion vacancies' 0.6 eV; formation energies were 0.5 eV off for Schottky and Frenkel pairs, nearly all in halides, and a like calculation of neutral oxygen vacancies was 0.8 eV off."}, "notes": ["Only the nearest neighbours are listed, so longer bonds may be left out.", "The remaining notes are on the crystal's structure and ground state.", "The ground state's two gaps alone don't show whether spin–orbit coupling has inverted the bands.", "With spin–orbit coupling a gap in r²SCAN+rVV10 is usually too narrow, unless the bands are inverted, so it needn't be nearer the real one than the gap without."], "caution": "Some of these results are doubtful; see the notes after them.", "structure": {"cell": {"a": 4.157, "c": 5.88}, "sites": [["Ga", "2g", 0, 0.5, 0.2672], ["Sb", "1a", 0, 0, 0], ["As", "1c", 0.5, 0.5, 0.5]], "relaxed_in": "r²SCAN+rVV10", "starting_structure": "an ordered model of a disordered alloy, made by putting other elements into a structure from the Materials Project or the Crystallography Open Database and relaxing it with the learned potential PET-OMat"}, "values": {"host_band_gap_eV": 0.66, "stable_charges": [1, 0], "further_charges_may_be_stable": true, "transition_levels": [{"charges": "+1/0", "above_valence_band_eV": 0.27, "below_conduction_band_eV": 0.4}], "formation_energy_with_fermi_level_at_valence_band_top_eV": {"+2": 1.61, "+1": 1.55, "0": 1.82}, "formation_energy_with_fermi_level_in_mid_gap_eV": 1.82, "growth_for_these_energies": {"favours_the_defect": "most", "chemical_potentials_from_elements_at_0_K_eV": {"As": -0.47, "Ga": -0.41}, "in_equilibrium_with": ["the phases into which the crystal would decompose, in its place", "elemental Sb", "solid GaAs from the Materials Project"]}, "opposite_growth": {"chemical_potentials_from_elements_at_0_K_eV": {"As": -0.88, "Ga": 0.0}, "in_equilibrium_with": ["the phases into which the crystal would decompose, in its place", "elemental Ga", "solid GaSb from the Materials Project"], "adds_to_formation_energy_eV": 0.83}, "unpaired_electrons": {"+1": 1, "0": 0}, "capture_of_a_carrier": {"charge_before": 1, "captures": "electron", "zero_phonon_line_eV": 0.4, "relaxation_energy_eV": 0.17, "mean_phonon_energy_meV": 18, "huang_rhys_factor": 9.4, "classical_barrier_to_nonradiative_capture_eV": 0.08, "emission_peak_if_radiative_eV": 0.23, "emission_width_at_300_K_eV": 0.22}}, "ground_state": {"method": "r²SCAN+rVV10", "program": "our DFT code", "energy_above_hull_meV_per_atom": 35, "magnetic_order": "none"}, "notes_on_the_results": {"notes": ["Charges from +2 to 0 were calculated, in a supercell of 48 atoms whose images lie 11.0 Å apart. There, at one mean-value k-point, away from Γ, VASP relaxed nine defect structures with PBEsol, and then, with r²SCAN+rVV10, the best at each charge that the defect held. A relaxation stops, often at its first step in the second functional, once it is predicted to gain under 4 meV more in the first or 8 meV in the second, and that gain is counted. One that runs out of steps may have up to 50 meV left. The size correction (after Kumagai and Oba) uses a static permittivity of 15.9. Across a direct gap of only 0.32 eV that permittivity may be too large, and so the correction too small.", "Aligned by the mean electrostatic potential, HSE06's valence-band top lies 0.14 eV below r²SCAN+rVV10's, and its conduction-band bottom 0.24 eV above r²SCAN+rVV10's, whose gap is 0.28 eV with the supercell's settings. These values leave out spin–orbit coupling, which narrows the ground state's gap by 0.18 eV. Unless it is said below, a deep level stays put while those edges move, so its depth changes by that edge's shift.", "At a charge of +1, with one unpaired electron and 57% of the atoms' spin on three As, it has 2 As at 2.60 Å and 2 Sb at 2.67 Å, where Ga had 2 As at 2.49 Å and 2 Sb at 2.61 Å. At a charge of 0, it has 2 As at 2.66 Å and 2 Sb at 2.68 Å, where Ga had 2 As at 2.49 Å and 2 Sb at 2.61 Å.", "These energies put the crystal 35 meV per atom above its competing phases of other formulas, so it is taken as level with them, which narrows the chemical potentials' range or fixes them.", "At a charge of +1 the defect can capture an electron from the conduction-band bottom, which frees 0.40 eV. The atoms then move, by 3.8 amu^½ Å in mass-weighted distance, and give 0.17 eV to phonons, so the emission peaks at 0.23 eV. By the forces that set off that motion, the phonons' mean energy is 18 meV, and so the Huang–Rhys factor is 9.4. That makes the band 0.13 eV wide at half its height in the cold, and 0.22 eV at 300 K. The two states' parabolas cross 0.08 eV up, which is the classical barrier to capture without light. Any error in HSE06's gap passes into these energies. Stiff modes rule the phonons' mean energy, so the Huang–Rhys factor is a lower bound. In our tests in GaN, this method's emission peaks were 0.15 to 0.9 eV too low.", "No run was made at a negative charge, since the search stops where PBEsol shows no level of the defect's own for more electrons, so such a state isn't ruled out. Not every starting structure settled in the search for a distortion that traps an electron at a charge of +2, so a lower state at a charge of +1 may have been missed.", "The remaining notes are on the crystal's structure and ground state.", "In r²SCAN+rVV10, a gap as narrow as this crystal's is often half the real one, or less."]}, "run_times": {"this_property": ["Our DFT code, r²SCAN single point, 2 runs (4 atoms): 5 s (96 k-points) and 7 s (392 k-points) on 4 vCPUs (AMD EPYC).", "Our DFT code, r²SCAN single point with band energies, 4 runs (4 atoms): from 7 s (216 k-points, bands at 13 k-points) to 9 s (216 k-points, bands at 138 k-points) on 4 vCPUs (AMD EPYC), summing to 30 s.", "Our DFT code, HSE06 single point with band energies (4 atoms, 245 k-points, bands at 3 k-points): 44 s on 16 vCPUs (AMD EPYC).", "Our DFT code, r²SCAN DFPT Γ-point phonons, permittivity and Born charges with their ground state (4 atoms, 392 k-points, 4,400-point k-mesh for the density and further k-points of its own for the field's response): 47 s on 16 vCPUs (AMD EPYC).", "pydefect, finite-size charge corrections, 7 runs: 2 to 3 s each on 4 vCPUs (AMD EPYC), summing to 17 s.", "Its runs, timed or not, include those on the perfect crystal, and any on an element, but not those behind its hull of competing phases."]}}